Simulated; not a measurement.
{"formula": "Hg2SICl", "space_group": "C2/m", "property": "band gap", "method": {"name": "HSE06, without phonons or spin–orbit coupling, but for the values that name the coupling", "program": "dft", "known_error": "In our tests on 150 semiconductors to which it gave 1 to 4 eV, HSE06 missed the measured gap by 0.3 eV on average, and was up to about 1 eV too narrow in ionic ones."}, "notes": ["The change that spin–orbit coupling makes to the gap is from HSE06 made self-consistent with it.", "In our tests on 16 gaps under 4 eV, HSE06 with the coupling was 0.2 eV narrower than measured on average, and it can be 1 eV narrower in an ionic crystal.", "Coordinates of k are in the reciprocal axes of the conventional cell."], "values": {"band_gap_eV": 2.1, "gap_type": "indirect", "valence_top_at": "zone-boundary point k = (1, 0, −0.5)", "conduction_bottom_at": "Γ", "least_direct_gap_eV": 2.17, "least_direct_gap_at": "Γ", "band_gap_with_spin_orbit_eV": 2.0, "gap_type_with_spin_orbit": "indirect, but nearly direct", "least_direct_gap_with_spin_orbit_eV": 2.01}, "structure": {"cell": {"a": 13.612, "b": 4.266, "c": 10.949, "beta": 110.37}, "sites": [["Hg", "4i", 0.0645, 0, 0.3526], ["Hg", "4i", 0.3494, 0, 0.1464], ["S", "4i", 0.4663, 0, 0.7757], ["I", "4i", 0.1755, 0, 0.6182], ["Cl", "4i", 0.1637, 0, 0.0596]], "relaxed_in": "r²SCAN+rVV10", "starting_structure": "a calculated one from the Alexandria database"}, "ground_state": {"method": "r²SCAN+rVV10", "program": "dft", "energy_above_hull_meV_per_atom": 64, "band_gap_eV": 1.46, "band_gap_with_spin_orbit_eV": 1.39, "magnetic_order": "none"}, "run_times": {"this_property": ["HSE06 single point with band energies, 2 runs (10 atoms, bands at 2 k-points): 16 s (16 k-points) and 37 s (54 k-points) on 16 vCPUs (Intel Xeon).", "HSE06+SOC single point with band energies (10 atoms, 16 k-points, bands at 2 k-points): 73 s on 16 vCPUs (Intel Xeon).", "Together these used 34 vCPU-minutes."]}}